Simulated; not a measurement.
{"material": "amorphous Hf₆₆Si₃₄ oxide", "family": "optical oxide films and glasses", "design": {"base": "Hf", "second": "Si", "second_percent": 34, "third": null, "third_percent": 0, "fourth": null, "fourth_percent": 0}, "nominal_atomic_percent": {"Hf": 22.0, "O": 66.67, "Si": 11.33}, "method": "One cell of this glass, which learned potentials quenched from the melt and DFT then relaxed. One cell's values scatter about the glass's. Springs kept the hot anions from pairing. So fast a quench leaves more disorder than a real glass has, and the composition may really crystallise or unmix. VASP then calculated the cells in r²SCAN+rVV10 at one k-point, without spin. A cell counts as relaxed if no force is over 0.15 eV/Å. A learned potential proposes how the ions follow a strain or a field, and directions in which it slides are pinned. That can leave one cell's modulus a fifth too high. The moduli are Voigt's averages, an upper bound. Neighbours are counted within 1.32 times the cation's usual distance to its three nearest anions, and their means are over the cations. The mean bond length averages each kind of bond's median. The formation energy is from the elements' crystals and molecules, whose runs had their own cutoff and k-meshes, with no correction. The electrons' responses are plain r²SCAN's. The spectrum is of independent electrons on a finer mesh, with the empty bands raised by HSE06's shift. Tauc's line is fitted where α is 30,000 to 200,000 per cm, and no gap is given where it ends well below the cells' lowest transitions. The index is at 633 nm, from ε∞ in a finite field, with that spectrum's dispersion.", "check_against_measurements": {"summary": "Against measurements on dense films and bulk glasses of oxides and oxynitrides, this method's mean error, and its root-mean-square error in a change, were: density 1% low and 5% (45 cases); Young's modulus 18% low and 21% (29 cases); index 1% high and 3% (34 cases); dielectric constant κ 3% low and 37% (76 cases); Tauc gap 13% low and 23% (31 cases, and 1 with no value). Over amorphous materials of all sorts, they were 1% high and 2% for 50 bond lengths, and 1% high and 13% for 53 coordination numbers. No formation energy or thermal conductivity was compared.", "properties": {"density": {"bar": "met", "least_change_taken_as_resolved": "12%"}, "Young's modulus": {"bar": "missed, with an error in a change of 21% (23% among films), against a bar of 11% and 64% for predicting no change", "least_change_taken_as_resolved": "26%"}, "refractive index": {"bar": "missed, with an error in a change of 4.1% among films, against a bar of 3.5% and 19% for predicting no change", "least_change_taken_as_resolved": "7%"}, "dielectric constant κ": {"bar": "missed, with an error in a change of 37% (45% among films), against a bar of 15% and 90% for predicting no change", "least_change_taken_as_resolved": "57%"}, "Tauc gap": {"bar": "missed, with an error in a change of 23%, against a bar of 9% and 39% for predicting no change", "least_change_taken_as_resolved": "26%"}, "mean bond length": {"bar": "missed, with an error in a change of 2.7% among films, against a bar of 2% and 22% for predicting no change", "least_change_taken_as_resolved": "4%"}, "mean coordination number": {"bar": "missed, with an error in a change of 13% (15% among films), against a bar of 10% and 69% for predicting no change", "least_change_taken_as_resolved": "17%"}}}, "atoms_in_the_cell": {"Hf": 22, "O": 66, "Si": 11}, "density_g_per_cm3": 6.667, "youngs_modulus_gpa": 97.866, "mean_coordination": 5.364, "mean_bond_length_angstrom": 1.981, "formation_energy_ev_per_atom": -3.426, "static_dielectric_constant": 11.79, "refractive_index": 1.857, "tauc_gap_ev": 5.976, "bulk_modulus_gpa": 87.819, "shear_modulus_gpa": 37.232, "electronic_dielectric_constant": 3.368, "hse06_gap_between_levels_at_gamma_ev": 5.854, "failures": [], "structure_from_the_learned_potential": {"cubic_cell_side_angstrom": 11.013, "positions_angstrom": {"Hf": [[3.651, 6.086, 10.872], [7.728, 0.411, 2.382], [10.492, 9.894, 6.788], [0.695, 3.916, 0.631], [2.255, 0.322, 1.904], [9.937, 9.804, 0.426], [3.418, 2.555, 10.162], [5.401, 10.233, 11.004], [1.557, 8.774, 4.571], [4.085, 10.579, 8.125], [4.852, 2.267, 2.228], [4.903, 0.162, 4.916], [9.145, 3.303, 3.594], [3.456, 8.276, 2.068], [2.782, 5.232, 3.571], [8.601, 2.627, 0.179], [9.562, 7.219, 2.937], [4.802, 7.688, 5.031], [5.774, 3.966, 4.634], [2.191, 6.684, 7.361], [5.38, 7.2, 8.423], [0.341, 2.257, 8.623]], "O": [[2.421, 9.722, 9.081], [8.747, 10.029, 5.841], [0.718, 6.332, 8.55], [5.694, 5.452, 7.349], [2.652, 4.439, 10.65], [2.55, 2.21, 8.136], [4.887, 3.566, 9.003], [2.464, 7.947, 0.279], [5.172, 8.059, 0.552], [10.8, 0.496, 7.89], [1.382, 2.277, 10.392], [3.711, 0.741, 3.228], [8.808, 5.271, 2.731], [5.55, 5.668, 10.128], [3.079, 4.896, 7.566], [9.895, 8.052, 1.261], [9.641, 10.307, 2.524], [0.227, 3.69, 7.27], [8.255, 8.266, 3.888], [3.298, 0.739, 6.23], [6.513, 8.369, 5.724], [4.648, 5.69, 4.817], [10.683, 3.852, 4.676], [10.048, 3.272, 1.572], [1.457, 4.46, 2.364], [0.193, 10.422, 4.791], [9.305, 6.752, 9.68], [1.989, 2.937, 5.542], [5.38, 8.155, 3.013], [5.057, 3.383, 0.412], [0.276, 8.35, 10.072], [7.17, 2.923, 9.798], [4.025, 7.716, 6.888], [0.632, 1.035, 2.77], [1.566, 5.494, 5.546], [6.191, 4.655, 2.757], [7.232, 7.675, 8.496], [3.948, 3.64, 3.437], [0.131, 7.556, 3.98], [5.504, 10.794, 6.77], [5.948, 0.739, 1.306], [10.079, 3.046, 9.92], [1.213, 8.562, 6.546], [5.747, 1.946, 4.129], [7.709, 2.408, 2.173], [9.261, 1.254, 3.937], [4.485, 0.71, 9.724], [9.684, 8.443, 7.757], [3.746, 10.106, 0.996], [2.872, 7.331, 3.942], [7.457, 4.548, 0.451], [1.919, 9.463, 2.688], [3.579, 6.207, 1.876], [7.334, 6.878, 1.657], [4.516, 3.14, 6.434], [5.177, 9.264, 9.162], [0.239, 5.736, 0.065], [8.795, 0.613, 0.532], [3.403, 6.958, 9.112], [3.771, 9.477, 4.758], [3.192, 1.893, 1.058], [8.685, 9.359, 9.979], [7.708, 3.825, 4.854], [7.043, 9.531, 1.322], [6.801, 10.457, 4.092], [0.999, 10.331, 0.287]], "Si": [[6.117, 4.046, 10.33], [6.343, 8.121, 1.703], [4.572, 4.346, 7.608], [7.618, 9.287, 4.98], [3.038, 2.283, 6.563], [8.687, 8.086, 8.966], [10.897, 6.724, 9.869], [7.378, 5.264, 1.899], [1.705, 9.118, 10.38], [10.49, 0.248, 3.559], [0.79, 4.048, 5.803]]}}, "structure_relaxed_by_dft": {"cubic_cell_side_angstrom": 10.964, "positions_angstrom": {"Hf": [[3.636, 6.04, 10.814], [7.695, 0.395, 2.37], [10.461, 9.844, 6.776], [0.689, 3.862, 0.63], [2.274, 0.368, 1.886], [9.886, 9.751, 0.419], [3.417, 2.534, 10.114], [5.385, 10.199, 10.93], [1.576, 8.771, 4.55], [4.061, 10.515, 8.051], [4.907, 2.324, 2.213], [4.908, 0.175, 4.873], [9.093, 3.285, 3.591], [3.427, 8.246, 2.04], [2.774, 5.209, 3.56], [8.571, 2.616, 0.182], [9.545, 7.143, 2.932], [4.762, 7.66, 4.991], [5.745, 3.949, 4.678], [2.156, 6.684, 7.348], [5.354, 7.178, 8.353], [0.354, 2.247, 8.607]], "O": [[2.393, 9.664, 9.022], [8.712, 9.97, 5.834], [0.707, 6.299, 8.562], [5.665, 5.415, 7.25], [2.609, 4.411, 10.573], [2.516, 2.207, 8.097], [4.876, 3.545, 8.945], [2.438, 7.896, 0.268], [5.147, 8.026, 0.531], [10.765, 0.487, 7.899], [1.395, 2.197, 10.383], [3.75, 0.737, 3.194], [8.747, 5.221, 2.725], [5.545, 5.666, 10.032], [3.046, 4.877, 7.533], [9.811, 8.004, 1.26], [9.607, 10.262, 2.51], [0.222, 3.686, 7.259], [8.244, 8.201, 3.881], [3.267, 0.721, 6.192], [6.48, 8.301, 5.703], [4.618, 5.673, 4.767], [10.616, 3.869, 4.662], [9.993, 3.243, 1.599], [1.457, 4.416, 2.359], [0.194, 10.391, 4.787], [9.232, 6.7, 9.666], [1.953, 2.926, 5.499], [5.343, 8.15, 2.994], [5.046, 3.415, 0.383], [0.24, 8.321, 10.066], [7.169, 2.919, 9.717], [3.981, 7.706, 6.849], [0.647, 1.057, 2.78], [1.556, 5.494, 5.538], [6.139, 4.545, 2.732], [7.211, 7.621, 8.392], [3.926, 3.602, 3.46], [0.175, 7.516, 3.936], [5.501, 10.745, 6.732], [5.924, 0.739, 1.279], [10.085, 3.086, 9.928], [1.209, 8.534, 6.528], [5.768, 1.944, 4.133], [7.635, 2.402, 2.151], [9.199, 1.242, 3.924], [4.46, 0.699, 9.658], [9.676, 8.385, 7.744], [3.718, 10.069, 0.96], [2.864, 7.311, 3.908], [7.429, 4.532, 0.435], [1.92, 9.462, 2.676], [3.563, 6.168, 1.858], [7.263, 6.822, 1.668], [4.475, 3.108, 6.398], [5.157, 9.211, 9.097], [0.224, 5.714, 0.137], [8.768, 0.614, 0.522], [3.386, 6.931, 9.068], [3.735, 9.448, 4.753], [3.23, 1.942, 1.069], [8.597, 9.303, 9.944], [7.676, 3.854, 4.857], [7.036, 9.492, 1.32], [6.778, 10.384, 4.066], [0.999, 10.299, 0.296]], "Si": [[6.115, 4.047, 10.242], [6.316, 8.094, 1.691], [4.535, 4.329, 7.561], [7.594, 9.221, 4.969], [2.994, 2.264, 6.52], [8.641, 8.035, 8.924], [10.824, 6.682, 9.877], [7.324, 5.214, 1.897], [1.685, 9.084, 10.337], [10.449, 0.255, 3.548], [0.771, 4.053, 5.79]]}}, "run_times": ["melt and quench on the learned potential PET-MAD-S 1.6 (with VASP's single points, to correct its pressure), 6 runs (99 to 102 atoms): 6,690 to 8,865 s each on 4 vCPUs (AMD EPYC).", "r²SCAN+rVV10 relaxation in VASP, 6 runs (99 to 102 atoms): 327 to 824 s each on 16 vCPUs (AMD EPYC, Intel Xeon).", "r²SCAN response to a field in VASP, 4 runs (99 to 102 atoms): 761 to 1,850 s each on 16 vCPUs (AMD EPYC, Intel Xeon).", "r²SCAN+rVV10 force constants in VASP, 4 runs (99 to 102 atoms): 438 to 1,171 s each on 16 vCPUs (AMD EPYC, Intel Xeon).", "r²SCAN+rVV10 elastic constants in VASP, 5 runs (99 to 102 atoms): 766 to 1,408 s each on 16 vCPUs (AMD EPYC, Intel Xeon).", "HSE06 levels in VASP, 4 runs (99 to 102 atoms): 138 to 237 s each on 16 vCPUs (AMD EPYC, Intel Xeon).", "r²SCAN optical spectrum in VASP, 4 runs (99 to 102 atoms): 453 to 744 s each on 16 vCPUs (AMD EPYC, Intel Xeon).", "r²SCAN+rVV10 elastic constants in VASP, with no result: 1,277 s on 16 vCPUs (AMD EPYC)."]}